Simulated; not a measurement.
{"formula": "DyNiGe", "space_group": "Pnma", "property": "orbital make-up of the electronic states", "method": {"name": "r²SCAN, with Löwdin's projections of the states", "program": "our DFT code", "known_error": "In our tests on 61 crystals, our DFT code and VASP agreed within 0.05 eV on a centre and 1 point on a share nine times in ten, but another choice of orbitals often changes a share by 10 to 60% of itself, and typically moves a centre by 0.1 eV, or by 0.3 for an early metal's d and 0.7 for a metal's p."}, "notes": ["Our DFT code projects the states on free atoms' orbitals, made orthogonal by Löwdin's method, and our own script averages over energy, so counts and shares are approximate.", "A shell's centre is the mean energy of the middle 80% of its filled states, over all its element's atoms, and its marks are the means around their 10% and 90% points. Its count includes its share of the bonds, so a formally empty shell has one too.", "Energies are from the Fermi level, and states are counted down to −12 eV, or −17 for Dy 5d, Ge 4s and Ge 4p. A shell may have gaps between its marks, so its centre is a mean and needn't be a level. Weight in a distant band can pull a mark far out, and the centre too.", "Densities of states are of both spins, and are converged to about 5%, except beside narrow peaks and in dips. Those at the Fermi level are averaged over about 0.1 eV, so beside a steep edge they take in its tail.", "The rest of the states lies in shells that aren't named, such as most elements' outer s, or in no orbital, as between the atoms. Most metals' empty p shells aren't projected on, so their neighbours' counts and shares take in part of that weight.", "The d shell of Dy is wide enough to take in part of the neighbours' states, so its weight in the filled states and at the Fermi level can be too high.", "The remaining notes are on the crystal's structure and ground state.", "Dy is calculated as trivalent, with its 4f electrons held in the core, so their moment and levels are left out. Its PAW file is pslibrary's, regenerated with an added f projector that was set by agreement with VASP."], "caution": "The crystal's structure or ground state is in some doubt; see the notes after the results.", "structure": {"cell": {"a": 6.907, "b": 4.204, "c": 7.219}, "sites": [["Dy", "4c", 0.0084, 0.25, 0.2072], ["Ni", "4c", 0.3086, 0.25, 0.9189], ["Ge", "4c", 0.1975, 0.25, 0.5891]], "relaxed_in": "r²SCAN", "starting_structure": "a calculated one from the Materials Project"}, "values": {"filled_shells": {"Dy 5d": {"electrons_per_atom": 2.2, "centre_eV": -2.65, "lower_mark_eV": -7.5, "upper_mark_eV": -0.4}, "Ni 3d": {"electrons_per_atom": 8.8, "centre_eV": -1.83, "lower_mark_eV": -3.0, "upper_mark_eV": -0.8}, "Ge 4s": {"electrons_per_atom": 1.4, "centre_eV": -8.93, "lower_mark_eV": -9.9, "upper_mark_eV": -5.8}, "Ge 4p": {"electrons_per_atom": 3.2, "centre_eV": -2.81, "lower_mark_eV": -4.7, "upper_mark_eV": -0.6}}, "states_at_the_fermi_level_per_eV_per_atom": 0.55, "mean_states_per_eV_per_atom_in_ranges_from_the_fermi_level": {"−1.5 to 0 eV": 0.94, "−0.3 to 0 eV": 0.68, "0 to 0.3 eV": 0.43, "0 to 1.5 eV": 0.45}, "shares_at_the_fermi_level_percent": {"Ni 3d": 38, "Dy 5d": 30, "Ge 4p": 26, "Ge 4s": 1, "the rest": 6}, "states_at_the_fermi_level_per_eV_per_atom_of_its_element": {"Dy 5d": 0.49, "Ni 3d": 0.63, "Ge 4s": 0.02, "Ge 4p": 0.43}}, "ground_state": {"method": "r²SCAN", "program": "our DFT code", "energy_above_hull_meV_per_atom": 0, "magnetic_order_without_4f_moments": "none"}, "notes_on_the_results": {"notes": ["Within 1.5 eV of the Fermi level the density of states, per eV and atom and averaged over about 0.1 eV, is highest (2.36) at the lower end of that range. Within 1.5 eV of the Fermi level it is lowest (0.28) at +0.60 eV.", "The remaining notes are on the crystal's structure and ground state.", "Learned potentials relaxed some other structures of this formula and put them higher, and DFT didn't calculate them, so one may still be lower."]}, "run_times": {"this_property": ["Our DFT code, r²SCAN single point with density of states (12 atoms, 225 k-points, 1,440-point k-mesh for the density of states): 33 s on 16 vCPUs (AMD EPYC)."]}}